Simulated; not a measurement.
{"formula": "Bi2ZnSe4", "space_group": "C2/m", "property": "band gap", "method": {"name": "HSE06, without phonons or spin–orbit coupling, but for the values that name the coupling", "program": "dft", "known_error": "In our tests on 56 compounds of Tl, Pb or Bi, HSE06 without spin–orbit coupling missed the measured gap by 0.5 eV on average, and was usually too wide."}, "notes": ["HSE06's band edges were sought on its k-mesh, at points where the ground state's bands lie at or near their edges, and where its own levels pointed to a narrower gap. So a place that symmetry doesn't fix is usually taken from those bands, and is only rough.", "The change that spin–orbit coupling makes to the gap is from HSE06 made self-consistent with it.", "In our tests on 16 gaps under 4 eV, HSE06 with the coupling was 0.2 eV narrower than measured on average, and it can be 1 eV narrower in an ionic crystal.", "Coordinates of k are in the reciprocal axes of the conventional cell."], "structure": {"cell": {"a": 13.294, "b": 4.125, "c": 14.887, "beta": 116.45}, "sites": [["Bi", "4i", 0.2222, 0, 0.3731], ["Bi", "4i", 0.3516, 0, 0.1385], ["Zn", "2a", 0, 0, 0], ["Zn", "2c", 0, 0, 0.5], ["Se", "4i", 0.014, 0, 0.1675], ["Se", "4i", 0.156, 0, 0.6712], ["Se", "4i", 0.335, 0, 0.9488], ["Se", "4i", 0.4005, 0, 0.5651]], "relaxed_in": "r²SCAN+rVV10", "starting_structure": "a calculated one from the Open Quantum Materials Database"}, "values": {"band_gap_eV": 1.48, "gap_type": "indirect", "valence_top_at": "near k = (0, 0.31, 0)", "conduction_bottom_at": "near k = (0.78, 0, 0.04)", "least_direct_gap_eV": 1.57, "least_direct_gap_at": "near k = (0.74, 0, −0.02)", "band_gap_with_spin_orbit_eV": 1.06, "least_direct_gap_with_spin_orbit_eV": 1.13}, "ground_state": {"method": "r²SCAN+rVV10", "program": "dft", "energy_above_hull_meV_per_atom": 61, "band_gap_eV": 1.18, "band_gap_with_spin_orbit_eV": 0.8, "magnetic_order": "none"}, "run_times": {"this_property": ["HSE06 single point with band energies (14 atoms, 54 k-points, bands at 11 k-points): 34 s on 32 vCPUs (AMD EPYC).", "HSE06 single point with band energies (14 atoms, 15 k-points, bands at 3 k-points): 21 s on 16 vCPUs (AMD EPYC).", "HSE06+SOC single point with band energies (14 atoms, 15 k-points, bands at 3 k-points): 1.7 min on 32 vCPUs (AMD EPYC).", "Together these used 78 vCPU-minutes."]}}